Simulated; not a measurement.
{"material": "amorphous SiO₂/largely crystalline HfO₂ with an oxide layer of 50% Ce and 50% Dy", "family": "dipole layers between amorphous silica and largely crystalline hafnia", "design": {"dopant": "Ce", "codopant": "Dy", "share": 50}, "added_cations_1e14_per_cm2": {"Ce": 3.63, "Dy": 3.63}, "method": "Learned potentials made this structure. NEP89 quenched the two films, and PET-MAD relaxed them, and then, with every mass set to 25 u, melted the middle of the stack at 5000 K, held it at 3200 K for 4.5 ps, cooled it to 1400 K in 9 ps and then to 100 K, and relaxed it. r²SCAN in our DFT code at 500 eV (PAW, Γ point, dipole correction) then relaxed it for up to 12 steps, towards 0.12 eV/Å. Atoms tagged 0 stayed where the potentials put them, and those tagged 2 moved as one body. The undoped stacks' and crystalline oxides' values were calculated beforehand in our DFT code, with the same PAW files. A threshold shift is the vacuum step of a blank, which is the same stack with a layer of HfO₂, less this stack's. The learned potential is poor for open 4f shells, so it melted Y in place of Dy, and only the DFT relaxation tells the two apart. There Dy is trivalent, with its 4f electrons held in the core, so their levels are left out of the gap.", "check_against_measurements": "This method missed its check: for six elements, differences between mean shifts were 0.32 V off, where 0.25 was allowed and predicting no change gives 0.44. That supports a large change's direction, and not its size. The other quantities are unchecked. No measured shift was compared for Ce. Measured with Dy alone, in other stacks: about −0.25 V from a 1 nm cap, of which an unknown share reached the interface (Van Elshocht et al., Journal of Vacuum Science and Technology B 27, 209, 2009).", "limits": "There is no silicon channel, gate metal or fixed charge, and the layer was put at the interface by hand. The potentials have no explicit long-range electrostatics. PET-MAD's energies favour large dipoles more than r²SCAN's do, so it probably exaggerates differences between layers. The slab's free faces can set its gap. The melt's height is fixed by an assumed volume for each oxide, which the added thickness mostly repeats.", "note": "This is one small glass. Its step scatters from glass to glass by 0.6 to 1.2 V, depending on the layer, so only the mean of many is a prediction. A state's shares are as our DFT code divides it among the atoms, and another division would give other shares.", "caution": "Some of these results are doubtful; see the notes after them.", "zero_of_the_shifts": "The blank only adds HfO₂ to HfO₂, which should shift nothing, yet its vacuum step lies 0.26 ± 0.05 V from that of the stack with no layer, for an unknown cause. So the zero of these shifts is unsure by about that much, and those from the blank were mostly more negative than the measured ones.", "threshold_shift_of_all_cells_V": {"mean": -0.493, "standard_error": 0.064, "cells": 121, "mean_from_the_stack_with_no_layer": -0.224}, "r2SCAN": {"vacuum_step_hafnia_less_silica_eV": -1.019, "slab_gap_eV": 1.656, "highest_filled_state_shares": {"O": 0.9, "Si": 0.0, "Hf": 0.03, "Dy": 0.01, "Ce": 0.07}, "lowest_empty_state_shares": {"O": 0.04, "Si": 0.0, "Hf": 0.0, "Dy": 0.0, "Ce": 0.96}, "threshold_shift_V": -0.276, "largest_force_left_eV_per_angstrom": 0.537, "dopants": {"Ce": {"effective_coordination_number": 4.98, "oxygen_bond_angstrom": 2.23, "share_of_its_oxygens_on_Si": 0.2, "share_of_its_oxygens_on_Hf": 0.53}, "Dy": {"effective_coordination_number": 5.47, "oxygen_bond_angstrom": 2.286, "share_of_its_oxygens_on_Si": 0.42, "share_of_its_oxygens_on_Hf": 0.54}}, "Si_O_Si_bridges": 41, "oxygens_on_one_Si": 14, "O_O_bonds": 0}, "structure_from_the_learned_potentials": {"cell_angstrom": [10.5, 10.5, 29.0], "elements": "O O Si O O O O Si O O O Si O O O Si O Si Si O O O O O O O Si O Si Si O O O Si O O Si O Si O Si O O O O Si O O Si O Si O O O O Si O O Si O O Si Si O O Si Si O Si Si O O O O Hf O O O O O O O O O Hf Hf O Hf Hf O O Hf O Hf O O O Hf O Hf Hf O O O O O O Hf Hf O O O Hf Hf O O Hf O Hf O O Hf O O O Hf O O O O Hf Hf O Hf O O O Hf O O O O Hf Hf O Dy O Dy O O O Dy O O O O Ce O O O O Ce O Ce Dy Ce", "tags": "1000100110000110010010110010011010101111100110011111001110000100111100112212111222122212111221121121212122212211121212112222122111122211211121211111111111111111111111", "positions_angstrom": [[4.452, 7.329, 10.018], [10.329, 9.98, 5.4], [3.38, 1.358, 6.103], [6.757, 5.049, 8.297], [0.914, 9.802, 9.844], [6.169, 8.656, 5.6], [4.841, 9.188, 7.782], [0.307, 7.419, 13.581], [0.616, 3.161, 17.325], [3.032, 5.545, 5.175], [8.821, 7.913, 5.476], [7.364, 7.682, 6.143], [7.902, 3.769, 6.328], [6.285, 9.144, 9.773], [2.685, 1.635, 10.07], [0.332, 0.782, 6.218], [10.494, 8.426, 7.508], [4.03, 2.041, 9.171], [10.331, 9.633, 8.597], [9.469, 2.91, 8.324], [8.207, 5.73, 12.48], [4.723, 3.605, 8.924], [6.353, 5.267, 10.704], [5.242, 1.203, 9.87], [10.488, 4.592, 6.62], [1.016, 7.548, 5.209], [10.044, 3.794, 9.65], [3.54, 8.05, 5.837], [9.413, 3.357, 6.763], [5.213, 8.586, 13.888], [6.014, 4.752, 13.324], [0.295, 0.471, 7.822], [0.044, 3.141, 11.006], [10.304, 8.426, 5.878], [0.614, 1.94, 13.749], [1.853, 0.997, 5.783], [2.248, 0.06, 10.458], [1.704, 8.345, 13.584], [4.894, 3.555, 13.061], [7.396, 0.567, 11.544], [2.58, 9.717, 13.366], [9.912, 2.078, 5.896], [6.963, 6.157, 5.84], [7.06, 2.892, 10.07], [0.84, 4.654, 9.084], [3.625, 4.202, 5.941], [1.872, 6.428, 7.34], [4.13, 9.45, 12.989], [7.622, 8.447, 9.224], [3.519, 9.694, 9.985], [6.18, 4.13, 9.484], [8.345, 4.233, 14.746], [3.558, 1.579, 7.71], [3.666, 2.724, 5.251], [0.898, 10.357, 17.096], [4.714, 8.784, 9.383], [5.566, 2.392, 12.166], [4.324, 0.111, 5.636], [2.386, 6.914, 5.857], [5.187, 4.408, 6.308], [7.48, 7.823, 7.743], [7.949, 5.819, 10.901], [4.714, 9.126, 6.181], [2.556, 3.998, 7.164], [8.008, 7.354, 10.379], [7.491, 5.3, 13.896], [6.388, 1.662, 10.955], [2.021, 0.041, 12.08], [6.7, 4.818, 6.686], [1.29, 4.928, 7.576], [1.639, 3.932, 15.037], [8.847, 9.526, 9.236], [6.234, 5.731, 23.761], [0.984, 8.485, 22.0], [4.452, 5.387, 19.61], [0.976, 5.757, 21.809], [2.225, 6.175, 16.418], [6.283, 4.809, 20.208], [3.18, 7.06, 19.667], [4.488, 8.487, 21.988], [4.487, 0.512, 21.804], [6.235, 0.481, 23.756], [9.706, 8.254, 12.728], [2.732, 5.732, 23.755], [9.737, 9.605, 22.298], [7.982, 1.768, 23.393], [8.918, 7.0, 19.513], [7.983, 7.017, 23.39], [4.293, 0.29, 16.372], [2.314, 1.911, 19.624], [7.239, 6.606, 14.812], [4.484, 1.77, 23.387], [4.483, 3.235, 21.998], [4.375, 1.818, 19.691], [2.624, 10.341, 14.894], [9.734, 8.17, 23.825], [8.86, 1.485, 16.157], [8.152, 5.141, 19.485], [6.232, 8.172, 23.812], [4.345, 8.745, 19.159], [4.484, 7.022, 23.382], [6.193, 9.067, 20.084], [6.232, 2.922, 23.822], [4.641, 0.322, 18.422], [0.98, 3.233, 21.997], [9.731, 5.728, 23.761], [7.99, 8.482, 22.0], [8.13, 1.538, 19.782], [9.729, 4.352, 22.29], [9.731, 2.92, 23.818], [10.149, 1.818, 19.686], [2.506, 4.647, 20.181], [8.021, 8.746, 19.274], [2.731, 4.353, 22.29], [0.998, 8.193, 18.583], [2.737, 8.171, 23.812], [7.604, 10.422, 16.255], [9.737, 0.479, 23.77], [0.907, 3.347, 19.308], [9.557, 9.673, 20.197], [2.732, 2.921, 23.818], [2.737, 9.604, 22.287], [7.99, 0.506, 21.812], [4.485, 5.757, 21.805], [7.999, 3.2, 18.649], [0.982, 1.768, 23.39], [2.738, 0.48, 23.754], [7.49, 8.451, 17.259], [3.666, 4.357, 12.296], [5.659, 4.774, 16.366], [6.642, 6.596, 16.711], [6.234, 4.353, 22.292], [7.98, 3.228, 21.998], [0.981, 7.019, 23.389], [0.676, 5.385, 18.405], [6.235, 1.914, 20.258], [7.981, 5.756, 21.809], [1.204, 6.618, 19.785], [8.072, 5.467, 17.421], [2.889, 9.647, 20.183], [0.98, 0.51, 21.809], [8.217, 10.027, 14.398], [6.241, 9.604, 22.287], [8.095, 9.449, 12.615], [4.392, 2.972, 14.453], [4.67, 6.37, 11.957], [3.134, 1.897, 16.562], [1.248, 3.792, 12.719], [6.441, 8.397, 12.801], [8.926, 4.947, 10.002], [5.381, 6.821, 18.42], [0.976, 0.007, 19.4], [7.929, 0.174, 18.372], [4.362, 3.598, 18.613], [9.825, 4.391, 20.263], [5.579, 9.421, 15.247], [0.721, 1.606, 15.676], [3.684, 8.931, 17.215], [0.625, 5.884, 13.182], [10.485, 7.375, 15.227], [4.525, 7.142, 14.002], [1.663, 8.402, 16.48], [6.113, 1.274, 16.301], [3.662, 3.967, 16.24], [7.461, 3.213, 16.526], [0.35, 5.213, 16.158]]}, "structure_after_r2SCAN": {"cell_angstrom": [10.5, 10.5, 29.0], "elements": "O O Si O O O O Si O O O Si O O O Si O Si Si O O O O O O O Si O Si Si O O O Si O O Si O Si O Si O O O O Si O O Si O Si O O O O Si O O Si O O Si Si O O Si Si O Si Si O O O O Hf O O O O O O O O O Hf Hf O Hf Hf O O Hf O Hf O O O Hf O Hf Hf O O O O O O Hf Hf O O O Hf Hf O O Hf O Hf O O Hf O O O Hf O O O O Hf Hf O Hf O O O Hf O O O O Hf Hf O Dy O Dy O O O Dy O O O O Ce O O O O Ce O Ce Dy Ce", "tags": "1000100110000110010010110010011010101111100110011111001110000100111100112212111222122212111221121121212122212211121212112222122111122211211121211111111111111111111111", "positions_angstrom": [[4.466, 7.345, 9.922], [10.329, 9.98, 5.4], [3.38, 1.358, 6.103], [6.757, 5.049, 8.297], [0.929, 9.776, 9.806], [6.169, 8.656, 5.6], [4.841, 9.188, 7.782], [0.107, 7.299, 13.166], [0.054, 3.192, 16.97], [3.032, 5.545, 5.175], [8.821, 7.913, 5.476], [7.364, 7.682, 6.143], [7.902, 3.769, 6.328], [6.292, 9.189, 9.773], [2.668, 1.676, 10.042], [0.332, 0.782, 6.218], [10.494, 8.426, 7.508], [4.027, 2.066, 9.156], [10.331, 9.633, 8.597], [9.469, 2.91, 8.324], [8.133, 5.715, 12.43], [4.723, 3.605, 8.924], [6.313, 5.319, 10.678], [5.233, 1.216, 9.843], [10.488, 4.592, 6.62], [1.016, 7.548, 5.209], [10.013, 3.81, 9.62], [3.54, 8.05, 5.837], [9.413, 3.357, 6.763], [5.08, 8.603, 13.852], [5.862, 4.785, 13.286], [0.295, 0.471, 7.822], [-0.063, 3.075, 10.942], [10.304, 8.426, 5.878], [0.426, 1.844, 13.423], [1.853, 0.997, 5.783], [2.242, 0.087, 10.368], [1.486, 8.208, 13.293], [4.68, 3.693, 12.853], [7.289, 0.61, 11.582], [2.412, 9.524, 13.148], [9.912, 2.078, 5.896], [6.963, 6.157, 5.84], [7.04, 2.934, 10.089], [0.843, 4.644, 9.084], [3.625, 4.202, 5.941], [1.872, 6.428, 7.34], [3.891, 8.907, 12.728], [7.616, 8.47, 9.206], [3.523, 9.73, 9.922], [6.151, 4.16, 9.488], [8.198, 4.212, 14.664], [3.558, 1.579, 7.71], [3.666, 2.724, 5.251], [0.456, 10.359, 16.662], [4.729, 8.825, 9.36], [5.44, 2.471, 12.107], [4.324, 0.111, 5.636], [2.386, 6.914, 5.857], [5.187, 4.408, 6.308], [7.48, 7.823, 7.743], [7.923, 5.828, 10.848], [4.714, 9.126, 6.181], [2.556, 3.998, 7.164], [7.945, 7.366, 10.354], [7.366, 5.308, 13.81], [6.327, 1.721, 10.952], [2.035, 0.045, 11.973], [6.7, 4.818, 6.686], [1.29, 4.928, 7.576], [1.051, 3.974, 14.703], [8.846, 9.538, 9.232], [5.522, 5.821, 23.371], [0.272, 8.575, 21.61], [3.691, 5.49, 19.239], [0.263, 5.847, 21.419], [1.821, 6.07, 16.172], [5.546, 4.906, 19.834], [2.376, 7.135, 19.281], [3.776, 8.577, 21.598], [3.774, 0.602, 21.414], [5.522, 0.571, 23.366], [9.549, 8.267, 12.4], [2.019, 5.822, 23.365], [9.024, 9.695, 21.908], [7.27, 1.858, 23.003], [8.476, 7.067, 19.241], [7.27, 7.107, 23.0], [3.764, 0.416, 16.135], [1.63, 1.963, 19.246], [7.192, 6.582, 14.749], [3.772, 1.86, 22.997], [3.77, 3.326, 21.608], [3.693, 1.894, 19.408], [2.45, 10.176, 14.615], [9.021, 8.26, 23.435], [8.263, 1.598, 15.869], [7.438, 5.214, 19.15], [5.519, 8.262, 23.422], [3.659, 8.765, 18.865], [3.771, 7.112, 22.992], [5.54, 9.089, 19.721], [5.519, 3.012, 23.432], [3.969, 0.388, 18.171], [0.267, 3.323, 21.607], [9.019, 5.818, 23.371], [7.278, 8.572, 21.61], [7.474, 1.557, 19.468], [9.017, 4.442, 21.9], [9.018, 3.01, 23.428], [9.471, 1.897, 19.325], [1.772, 4.692, 19.802], [7.37, 8.751, 18.907], [2.018, 4.443, 21.9], [0.279, 8.262, 18.148], [2.025, 8.261, 23.422], [7.05, 10.552, 15.994], [9.025, 0.569, 23.38], [0.244, 3.406, 18.958], [8.861, 9.781, 19.81], [2.019, 3.011, 23.428], [2.025, 9.694, 21.897], [7.277, 0.596, 21.422], [3.773, 5.847, 21.415], [7.387, 3.276, 18.396], [0.27, 1.858, 23.0], [2.026, 0.57, 23.364], [6.807, 8.476, 16.943], [3.666, 4.607, 11.925], [5.064, 4.768, 16.002], [5.839, 6.684, 16.264], [5.522, 4.443, 21.902], [7.268, 3.318, 21.608], [0.268, 7.109, 22.999], [-0.044, 5.461, 17.946], [5.576, 2.011, 19.881], [7.269, 5.846, 21.419], [0.272, 6.69, 19.394], [7.243, 5.563, 17.205], [2.16, 9.717, 19.808], [0.267, 0.6, 21.419], [8.058, 9.908, 14.323], [5.528, 9.695, 21.897], [7.937, 9.413, 12.525], [3.735, 3.14, 14.019], [4.658, 6.567, 11.87], [2.518, 1.925, 16.17], [1.271, 3.754, 12.49], [6.269, 8.304, 12.749], [8.915, 4.994, 9.936], [4.643, 6.882, 18.066], [0.303, 0.076, 18.983], [7.285, 0.197, 18.041], [3.647, 3.671, 18.263], [9.2, 4.538, 19.877], [5.284, 9.808, 14.907], [0.123, 1.609, 15.32], [3.209, 8.956, 16.882], [0.491, 5.845, 12.617], [10.187, 7.216, 14.78], [4.63, 7.19, 14.475], [1.226, 8.33, 16.193], [5.539, 1.474, 16.112], [3.038, 4.042, 15.96], [6.864, 3.329, 16.32], [-0.287, 5.175, 15.806]]}, "notes_on_the_results": {"known_limit": "Where our DFT code holds a lanthanide's 4f shell in the core, it uses pslibrary's PAW files with an added f projector. That projector was set by agreement with VASP, so a repeat in VASP isn't wholly independent. "}, "run_times": ["melt and quench of 2 cells with the learned potential PET-MAD, 64 runs (166 atoms): 2,069 to 6,482 s each on 4 vCPUs (AMD EPYC, Intel Xeon).", "r²SCAN relaxation in our DFT code, 128 runs (166 atoms): 449 to 12,205 s each on 16 vCPUs (AMD EPYC, Intel Xeon).", "HSE06 single point in our DFT code, 3 runs (166 atoms): 586 to 864 s each on 16 vCPUs (AMD EPYC, Intel Xeon)."]}